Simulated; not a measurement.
{"formula": "CoAs2", "space_group": "Pnnm", "property": "Seebeck coefficient against doping and temperature", "of": {"carriers": "electrons"}, "method": {"name": "Boltzmann equation at a constant relaxation time, on HSE06's bands with spin–orbit coupling, as our own script fitted them to its levels and r²SCAN's", "program": "The DFT code and BoltzTraP2 26.3.1", "known_error": "In our tests on five undoped semimetals at 300 K, it had the wrong sign in two, and missed the measured coefficients by 8 to 79 μV/K, while it gave another, Fe₂VAl, a false gap of about 1 eV. In later tests with the DFT code on ScAs and WSi₂, whose bands overlap by over 1 eV, it had the right signs, and missed their small coefficients by up to 7 μV/K. Our only test on a doped crystal whose bands overlap by over 0.1 eV in r²SCAN was Cu₃SbSe₄, which is really a semiconductor, and there it missed measured coefficients by up to 370 μV/K."}, "notes": ["Each mass is that of one parabolic band with as many electrons and the same conductivity or Seebeck coefficient. Those are of the electrons alone, and count the undoped crystal's own among them. The Seebeck mass is null where no such band was found.", "The values without an axis are for grains of all orientations side by side.", "While one sign of carrier conducts, the coefficient depends on how the relaxation time changes with energy, and not on its length. The second set of values has scattering in proportion to the density of states, which in doped crystals missed measurements by more, nearly always falling short, and sometimes had the wrong sign. Among undoped semimetals it had the measured sign in CoSi, NbP, NbAs, TaAs and ScAs, but on r²SCAN's bands not in Fe₂VAl.", "Doping only moves the Fermi level in the static crystal's bands, which is crude at 10²¹ per cm³. Phonon drag and polarons are left out, and whether the crystal can be so doped or so heated isn't calculated.", "The remaining notes are on the crystal's structure and ground state.", "A measured crystal that otherwise matches it is reported with a distortion to a lower symmetry, which the calculated one lacks.", "A real form can lie above another if it is made at high pressure or temperature. DFT can also misrank two forms, as r²SCAN puts rutile above anatase, and hcp Co above bcc.", "r²SCAN puts the magnetic metals Cr, Fe and Co too low in energy beside many of their compounds, so one that has been made can seem unstable, most of all where that element is among its competing phases."], "caution": "Some of these results are doubtful; see the notes after them.", "values": {"net_doping_per_cm3": [1e+18, 1e+19, 1e+20, 1e+21], "seebeck_coefficient_microvolt_per_K": {"300 K": [-2, -2, -2, -3], "600 K": [-3, -3, -3, -5], "900 K": [-4, -4, -5, -8]}, "seebeck_coefficient_with_scattering_by_density_of_states_microvolt_per_K": {"300 K": [-19, -19, -19, -8], "600 K": [-31, -31, -30, -18], "900 K": [-37, -37, -36, -23]}, "seebeck_coefficient_by_axis_microvolt_per_K": {"a": {"300 K": [4, 4, 3, -2], "600 K": [10, 9, 8, -1], "900 K": [13, 12, 11, 0]}, "b": {"300 K": [1, 1, 1, -1], "600 K": [2, 2, 2, -4], "900 K": [-2, -2, -2, -10]}, "c": {"300 K": [-3, -3, -3, -3], "600 K": [-6, -6, -6, -6], "900 K": [-9, -9, -9, -9]}}, "conductivity_over_relaxation_time_1e18_per_ohm_m_s": {"300 K": [330, 330, 330, 340], "600 K": [330, 330, 330, 340], "900 K": [340, 340, 340, 350]}, "conductivity_over_relaxation_time_by_axis_1e18_per_ohm_m_s": {"a": {"300 K": [150, 150, 150, 150], "600 K": [150, 150, 150, 150], "900 K": [160, 160, 160, 160]}, "b": {"300 K": [120, 120, 120, 120], "600 K": [120, 120, 120, 120], "900 K": [120, 120, 120, 120]}, "c": {"300 K": [720, 720, 730, 760], "600 K": [730, 730, 730, 760], "900 K": [730, 730, 740, 760]}}, "undoped_seebeck_coefficient_microvolt_per_K": {"300 K": -2, "600 K": -3, "900 K": -4}, "undoped_seebeck_coefficient_with_scattering_by_density_of_states_microvolt_per_K": {"300 K": -20, "600 K": -31, "900 K": -37}, "undoped_seebeck_coefficient_by_axis_microvolt_per_K": {"a": {"300 K": 4, "600 K": 10, "900 K": 13}, "b": {"300 K": 1, "600 K": 2, "900 K": -2}, "c": {"300 K": -3, "600 K": -6, "900 K": -9}}, "undoped_conductivity_over_relaxation_time_1e18_per_ohm_m_s": {"300 K": 330, "600 K": 330, "900 K": 340}, "undoped_conductivity_over_relaxation_time_by_axis_1e18_per_ohm_m_s": {"a": {"300 K": 150, "600 K": 150, "900 K": 160}, "b": {"300 K": 120, "600 K": 120, "900 K": 120}, "c": {"300 K": 720, "600 K": 730, "900 K": 730}}, "undoped_carriers_of_each_sign_per_cm3": {"300 K": 8.9e+21, "600 K": 8.9e+21, "900 K": 9e+21}, "fermi_level_above_the_conduction_band_bottom_eV": {"300 K": [1.19, 1.2, 1.2, 1.29], "600 K": [1.2, 1.2, 1.21, 1.3], "900 K": [1.22, 1.22, 1.22, 1.3]}, "conductivity_mass_in_electron_masses": {"300 K": [1.7, 1.7, 1.7, 1.7], "600 K": [1.7, 1.7, 1.7, 1.7], "900 K": [1.7, 1.7, 1.7, 1.7]}, "seebeck_mass_in_electron_masses": {"300 K": [null, null, null, null], "600 K": [0.51, 0.51, 0.51, 0.53], "900 K": [0.59, 0.59, 0.6, 0.69]}, "highest_power_factor_over_relaxation_time_1e10_W_per_m_K2_s": {"300 K": 0.26, "600 K": 0.93, "900 K": 2.2}, "doping_at_that_power_factor_per_cm3": {"300 K": 1e+21, "600 K": 1e+21, "900 K": 1e+21}, "seebeck_coefficient_at_that_power_factor_microvolt_per_K": {"300 K": -3, "600 K": -5, "900 K": -8}, "overlap_of_these_bands_eV": 4.44}, "structure": {"cell": {"a": 5.068, "b": 5.857, "c": 3.103}, "sites": [["Co", "2a", 0, 0, 0], ["As", "4g", 0.1874, 0.3655, 0]], "relaxed_in": "r²SCAN", "starting_structure": "a calculated one from the Materials Project"}, "ground_state": {"method": "r²SCAN", "program": "dft", "energy_above_hull_meV_per_atom": 20, "magnetic_order": "none"}, "notes_on_the_results": {"notes": ["The bands are r²SCAN's, corrected by a fit to HSE06's own levels at 76 k-points. Near the edges the fit misses a point that is left out of it by about 17 meV, on average.", "The bands have an overlap of 4.44 eV, against an overlap of 3.07 eV in r²SCAN with spin–orbit coupling. A narrow gap or an overlap can change much with the method, and these results with it. HSE06 was made self-consistent on a thin k-mesh, which can widen a narrow gap by about 0.05 eV.", "Within 0.3 eV of their bottom, the conduction bands have minima at a point near k = (0, 0.22, 0.5) (2 valleys) and at the zone-boundary point k = (0.5, 0, 0.5) (one valley, 0.18 eV higher). Here k is in the reciprocal axes of the conventional cell. Valleys with a barrier of under 15 meV between them count as one.", "BoltzTraP2 interpolated the bands from 743 k-points that symmetry leaves distinct, and misses further points in and around the overlap by about 8 meV.", "If the real crystal has a gap, even HSE06 may leave it too narrow or closed, since the structure was relaxed without one, which can move the bonds that set it.", "The undoped crystal's own electrons and holes change the coefficient by 10 μV/K or more up to 10²¹ per cm³ at 300 K, up to 10²¹ at 600 K and up to 10²¹ at 900 K, and the second set's often at heavier doping and lower temperature too. Those values hang on the overlap, and on giving electrons and holes the same relaxation time.", "The undoped values hang on the overlap, and the coefficient above all on the assumption that electrons and holes have the same relaxation time.", "The highest power factor is sought among the dopings of 10¹⁷ to 10²¹ per cm³ that give the coefficient the carriers' own sign, and leave the Fermi level within 0.5 eV of the overlap. At 300, 600 and 900 K it is still rising at one of those limits. At 300, 600 and 900 K its coefficient is under 100 μV/K in size, so the carriers' own conduction of heat would leave a poor thermoelectric.", "The remaining notes are on the crystal's structure and ground state.", "The crystal lies 20 meV per atom above another structure of this formula, a measured one (COD 9009908) in space group P2_1/c."]}, "run_times": {"this_property": ["r²SCAN+SOC single point with band energies, 11 runs (6 atoms, 540 k-points): from 14 s (bands at 16 k-points) to 24 s (bands at 137 k-points) on 16 vCPUs (AMD EPYC), summing to 3.5 min.", "Gaussian-process model of a hybrid's correction to the bands, 5 runs: 1 to 2 s each on 4 vCPUs (AMD EPYC), summing to 6 s.", "HSE06+SOC single point with band energies, 4 runs (6 atoms, 54 k-points, light settings): from 39 s (bands at 18 k-points) to 42 s (bands at 14 k-points) on 16 vCPUs (AMD EPYC), summing to 2.7 min.", "BoltzTraP2, band interpolation and Boltzmann transport (6 atoms, 17 bands, 743 irreducible k-points): 52 s on 4 vCPUs (AMD EPYC).", "BoltzTraP2, band interpolation and search for valleys (6 atoms, 17 bands, 743 irreducible k-points): 33 s on 4 vCPUs (AMD EPYC).", "Together these used 1.7 vCPU-hours."]}}